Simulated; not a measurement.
{"series": "Core levels of the products of the adsorption of chlorinating gases on bare bixbyite In₂O₃(111)", "what_changes": "the gas", "about": "These values are gathered from the members' own records, and the series may have further members that aren't given here. A pair of members is compared in the methods that have both. The methods disagree on it if two put it in opposite orders, each by more than any stated margin, and it's otherwise too close to tell if one is within that margin. Signs are counted likewise. A percentage is null where the mean size is within the margin. Agreement between methods doesn't show that they're right.", "quantities": [{"quantity": "Cl 2p3/2 binding energy from the clean face's vacuum level, in eV", "methods_and_checks": ["Plane-wave PAW DFT in VASP 6.6.1, as the difference of total energies with and without a core hole, corrected on a surface for the hole's periodic images. Each functional takes the same structure, which r²SCAN+rVV10 in our DFT code relaxed, mostly from a learned potential's proposal. Each element's binding energies are tied to one measured line, so the functionals' agreement on their size shows little, and it's their changes between members that test them. The runs have a frozen core, and on our test molecules r²SCAN's 2p shifts of Al, Si, P and S were on average 6 to 7% larger than all-electron PySCF's, by up to 0.6 eV, and some metals' were off by as large a share or more. A small shift whose initial- and final-state parts nearly cancel can be off by a larger one. A member with unlike atoms of an element gives the sort that its note names. Unless the quantity names an element, that atom can be of another element from one member to the next, as the one that binds comes first. Outside metals each face has its own zero, its vacuum level, so a change of binding energy between faces includes that of their potentials, and spectra wouldn't show it as it stands. Members can differ in their site and coverage, and their own records have the known errors."], "members": [{"member": "HCl", "note": "2p3/2 of Cl, bonded to 2 In of the surface; its sort is unchecked against measurements", "r²SCAN": 203.55, "HSE06": 203.52, "PBEsol": 203.56}, {"member": "Cl2", "note": "2p3/2 of Cl, bonded to 2 In of the surface; its sort is unchecked against measurements", "r²SCAN": 203.53, "HSE06": 203.5, "PBEsol": 203.54}, {"member": "BCl3", "note": "2p3/2 of Cl, bonded to 2 In of the surface; its sort is unchecked against measurements", "r²SCAN": 203.51, "HSE06": 203.47, "PBEsol": 203.52}], "agreement": {"margin": 0.1, "all methods": {"on_each_member's_sign": {"agree": 3, "disagree": 0}, "on_each_pair's_order": {"agree": 0, "disagree": 0, "too_close_to_tell": 3}}, "HSE06 against r²SCAN": {"on_each_member's_sign": {"agree": 3, "disagree": 0}, "on_each_pair's_order": {"agree": 0, "disagree": 0, "too_close_to_tell": 3}, "mean_difference": -0.0333, "mean_absolute_difference_as_percent_of_the_mean_size": 0.0, "mean_absolute_difference_in_changes_between_members_as_percent_of_their_mean_size": null}, "PBEsol against r²SCAN": {"on_each_member's_sign": {"agree": 3, "disagree": 0}, "on_each_pair's_order": {"agree": 0, "disagree": 0, "too_close_to_tell": 3}, "mean_difference": 0.01, "mean_absolute_difference_as_percent_of_the_mean_size": 0.0, "mean_absolute_difference_in_changes_between_members_as_percent_of_their_mean_size": null}}}, {"quantity": "shift of the named atom's line from the free molecule's, in eV", "methods_and_checks": ["Plane-wave PAW DFT in VASP 6.6.1, as the difference of total energies with and without a core hole, corrected on a surface for the hole's periodic images. Each functional takes the same structure, which r²SCAN+rVV10 in our DFT code relaxed, mostly from a learned potential's proposal. Each element's binding energies are tied to one measured line, so the functionals' agreement on their size shows little, and it's their changes between members that test them. The runs have a frozen core, and on our test molecules r²SCAN's 2p shifts of Al, Si, P and S were on average 6 to 7% larger than all-electron PySCF's, by up to 0.6 eV, and some metals' were off by as large a share or more. A small shift whose initial- and final-state parts nearly cancel can be off by a larger one. A member with unlike atoms of an element gives the sort that its note names. Unless the quantity names an element, that atom can be of another element from one member to the next, as the one that binds comes first. Outside metals each face has its own zero, its vacuum level, so a change of binding energy between faces includes that of their potentials, and spectra wouldn't show it as it stands. Members can differ in their site and coverage, and their own records have the known errors."], "members": [{"member": "HCl", "note": "2p3/2 of Cl, bonded to 2 In of the surface; counted from free HCl's Cl bonded to H; its sort is unchecked against measurements", "r²SCAN": -3.84, "HSE06": -3.87, "PBEsol": -3.83}, {"member": "Cl2", "note": "2p3/2 of Cl, bonded to 2 In of the surface; counted from free Cl2's Cl bonded to Cl; its sort is unchecked against measurements", "r²SCAN": -4.39, "HSE06": -4.39, "PBEsol": -4.37}, {"member": "BCl3", "note": "1s of B in BCl2, bonded to 2 Cl, and to O of the surface; counted from free BCl3's B bonded to 3 Cl; its sort is unchecked against measurements", "r²SCAN": -2.1, "HSE06": -2.13, "PBEsol": -2.14}], "agreement": {"margin": 0.1, "all methods": {"on_each_member's_sign": {"agree": 3, "disagree": 0}, "on_each_pair's_order": {"agree": 3, "disagree": 0}}, "HSE06 against r²SCAN": {"on_each_member's_sign": {"agree": 3, "disagree": 0}, "on_each_pair's_order": {"agree": 3, "disagree": 0}, "mean_difference": -0.02, "mean_absolute_difference_as_percent_of_the_mean_size": 0.6, "mean_absolute_difference_in_changes_between_members_as_percent_of_their_mean_size": 1.3}, "PBEsol against r²SCAN": {"on_each_member's_sign": {"agree": 3, "disagree": 0}, "on_each_pair's_order": {"agree": 3, "disagree": 0}, "mean_difference": -0.00333, "mean_absolute_difference_as_percent_of_the_mean_size": 0.7, "mean_absolute_difference_in_changes_between_members_as_percent_of_their_mean_size": 2.6}}}, {"quantity": "shift from the substrate's own line, of a surface atom that the species has changed, in eV", "methods_and_checks": ["Plane-wave PAW DFT in VASP 6.6.1, as the difference of total energies with and without a core hole, corrected on a surface for the hole's periodic images. Each functional takes the same structure, which r²SCAN+rVV10 in our DFT code relaxed, mostly from a learned potential's proposal. Each element's binding energies are tied to one measured line, so the functionals' agreement on their size shows little, and it's their changes between members that test them. The runs have a frozen core, and on our test molecules r²SCAN's 2p shifts of Al, Si, P and S were on average 6 to 7% larger than all-electron PySCF's, by up to 0.6 eV, and some metals' were off by as large a share or more. A small shift whose initial- and final-state parts nearly cancel can be off by a larger one. A member with unlike atoms of an element gives the sort that its note names. Unless the quantity names an element, that atom can be of another element from one member to the next, as the one that binds comes first. Outside metals each face has its own zero, its vacuum level, so a change of binding energy between faces includes that of their potentials, and spectra wouldn't show it as it stands. Members can differ in their site and coverage, and their own records have the known errors."], "members": [{"member": "HCl", "note": "3d5/2 of surface In bonded to 5 O, and to Cl of the species; its sort is unchecked against measurements", "r²SCAN": 0.24, "HSE06": 0.23, "PBEsol": 0.23}, {"member": "Cl2", "note": "3d5/2 of surface In bonded to 5 O, and to Cl of the species; its sort is unchecked against measurements", "r²SCAN": 0.23, "HSE06": 0.23, "PBEsol": 0.21}, {"member": "BCl3", "note": "3d5/2 of surface In bonded to 5 O, and to Cl of the species; its sort is unchecked against measurements", "r²SCAN": 0.29, "HSE06": 0.29, "PBEsol": 0.28}], "agreement": {"margin": 0.1, "all methods": {"on_each_member's_sign": {"agree": 3, "disagree": 0}, "on_each_pair's_order": {"agree": 0, "disagree": 0, "too_close_to_tell": 3}}, "HSE06 against r²SCAN": {"on_each_member's_sign": {"agree": 3, "disagree": 0}, "on_each_pair's_order": {"agree": 0, "disagree": 0, "too_close_to_tell": 3}, "mean_difference": -0.00333, "mean_absolute_difference_as_percent_of_the_mean_size": 1.3, "mean_absolute_difference_in_changes_between_members_as_percent_of_their_mean_size": null}, "PBEsol against r²SCAN": {"on_each_member's_sign": {"agree": 3, "disagree": 0}, "on_each_pair's_order": {"agree": 0, "disagree": 0, "too_close_to_tell": 3}, "mean_difference": -0.0133, "mean_absolute_difference_as_percent_of_the_mean_size": 5.3, "mean_absolute_difference_in_changes_between_members_as_percent_of_their_mean_size": null}}}]}